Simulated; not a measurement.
{"formula": "Ca2Au5Zn5", "space_group": "Pmmm", "property": "relaxed structure and formation energy", "method": {"name": "r²SCAN", "program": "our DFT code", "known_error": "On alloys and other crystals with few anions or none in our tests, it missed measured formation enthalpies by 0.05 eV per atom and volumes by 1.5% on average. Its competing phases and elements may have used any of our builds. Put on one zero, their energies agreed within 0.13 meV per atom in nine of ten, but about one magnetic run in fifty ended in another state."}, "notes": ["A learned potential took the relaxation's first steps, and DFT finished it. No distortion of lower symmetry was looked for, except any that an order of spins or orbitals brings, so the crystal may be unstable against one.", "The values with spin–orbit coupling rest on a further run, with no atom moved. All the others leave it out. In our tests on six compounds, our DFT code and VASP differed by 0.01 eV per atom on average in the coupling's effect on the formation energy.", "The hull is built from a list of measured and predicted phases of these elements, in the same method. Most of those were relaxed by a learned potential and then loosely by DFT, which in a few left the potential's cell as it was.", "In our tests the cohesive energies of 22 transition metals missed by 0.4 eV per atom on average, and a compound carries its elements' errors in proportion.", "The states at the Fermi level are averaged over about 0.1 eV.", "A label such as Ca1 counts that element's sites, in the structure's order.", "The formation energy is relative to fcc Ca, fcc Au and hcp Zn.", "Our list of phases has no other structure of this formula, so none was compared."], "structure": {"cell": {"a": 4.4, "b": 5.325, "c": 9.563}, "sites": [["Ca", "1a", 0, 0, 0], ["Ca", "1g", 0, 0.5, 0.5], ["Au", "1d", 0.5, 0, 0.5], ["Au", "2q", 0, 0, 0.3158], ["Au", "2r", 0, 0.5, 0.1654], ["Zn", "1f", 0.5, 0.5, 0], ["Zn", "4v", 0.5, 0.2516, 0.2492]], "relaxed_in": "r²SCAN", "before_relaxation": {"source": "a calculated one from the Alexandria database", "space_group": "Pmmm", "cell": {"a": 4.471, "b": 5.385, "c": 9.652}, "sites": [["Ca", "1a", 0, 0, 0], ["Ca", "1g", 0, 0.5, 0.5], ["Au", "1d", 0.5, 0, 0.5], ["Au", "2q", 0, 0, 0.3163], ["Au", "2r", 0, 0.5, 0.1647], ["Zn", "1f", 0.5, 0.5, 0], ["Zn", "4v", 0.5, 0.2519, 0.2505]]}}, "values": {"formation_energy_eV_per_atom": -0.492, "energy_above_hull_meV_per_atom": 17, "cohesive_energy_eV_per_atom": 2.88, "band_gap_eV": 0.0, "states_at_fermi_level_per_eV_per_atom": 0.37, "unenhanced_sommerfeld_coefficient_mJ_per_K2_per_mol_of_atoms": 0.88, "density_g_per_cm3": 10.32, "volume_Å3_per_atom": 18.67, "magnetic_order": "none", "formation_energy_with_spin_orbit_eV_per_atom": -0.504, "band_gap_with_spin_orbit_eV": 0.0, "states_at_fermi_level_with_spin_orbit_per_eV_per_atom": 0.38, "dimensions_of_bonding": 3, "is_polar": false, "nearest_neighbours_Å": {"Au–Zn": 2.65, "Zn–Zn": 2.65, "Ca–Au": 3.02}, "neighbours": {"Ca1": "6 Au (2 at 3.02 and 4 at 3.10 Å) and 12 Zn (4 at 3.45 and 8 at 3.51 Å)", "Ca2": "10 Au (4 at 3.19, 2 at 3.20 and 4 at 3.45 Å) and 8 Zn at 3.51 Å", "Au1": "4 Zn at 2.75 Å, 4 Au at 2.82 Å and 4 Ca at 3.45 Å [distorted icosahedron]", "Au2": "4 Zn at 2.65 Å, 4 Au (2 at 2.82 and 2 at 3.03 Å) and 3 Ca (1 at 3.02 and 2 at 3.19 Å)", "Au3": "6 Zn (4 at 2.69 and 2 at 2.71 Å), 3 Au (2 at 3.03 and 1 at 3.16 Å) and 3 Ca (2 at 3.10 and 1 at 3.20 Å)", "Zn1": "4 Au at 2.71 Å, 4 Zn at 2.73 Å and 4 Ca at 3.45 Å [distorted icosahedron]", "Zn2": "3 Zn (1 at 2.65, 1 at 2.68 and 1 at 2.73 Å), 5 Au (2 at 2.65, 2 at 2.69 and 1 at 2.75 Å) and 4 Ca at 3.51 Å [icosahedron]"}, "lowest_mixture_of_other_formulas": [{"formula": "Ca2Au6Zn3", "space_group": "R-3c", "share_of_atoms": 0.458, "formation_energy_eV_per_atom": -0.567, "structure_is_by_analogy": true}, {"formula": "CaAu2Zn4", "space_group": "P4_2/mnm", "share_of_atoms": 0.438, "formation_energy_eV_per_atom": -0.439, "structure_is_from": "Alexandria"}, {"formula": "CaAu2Zn2", "space_group": "I4/mmm", "share_of_atoms": 0.104, "formation_energy_eV_per_atom": -0.547, "structure_is_from": "OQMD"}], "energy_above_that_mixture_meV_per_atom": 17}, "notes_on_the_results": {"notes": ["The relaxed crystal is itself among the listed phases, one from Alexandria.", "No lower state came from starting with parallel spins."]}, "run_times": {"relaxation_and_ground_state": ["The learned potential PET-MAD, first guess at the structure, which DFT may not use (12 atoms): 13 s on 4 vCPUs (AMD EPYC).", "Our DFT code, r²SCAN single point, 5 runs (12 atoms): from 12 s (150 k-points, light settings) to 33 s (150 k-points, spin-polarised, light settings) on 4 vCPUs, summing to 94 s.", "Our DFT code, r²SCAN relaxation, 2 runs (12 atoms): 10 s (180 k-points, 5 steps) and 17 s (392 k-points, 4 steps) on 16 vCPUs.", "Our DFT code, r²SCAN single point with band energies (12 atoms, 210 k-points, bands at 192 k-points): 25 s on 4 vCPUs (AMD EPYC 9R45).", "Our DFT code, r²SCAN single point with density of states (12 atoms, 108 k-points, 864-point k-mesh for the density of states): 36 s on 4 vCPUs (AMD EPYC 9R45).", "Our DFT code, r²SCAN+SOC single point with density of states (12 atoms, 108 k-points, 864-point k-mesh for the density of states): 4 s on one H100 GPU.", "Together these used 18 vCPU-minutes and 4 s of an H100."]}}